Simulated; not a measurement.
{"formula": "Al2SiTe", "space_group": "I-42d", "property": "surface energy and band edges", "of": {"face": "(0 0 1)", "terminations": ["SiTe, with 2 Al at 1.49 Å beneath it as cut", "2 Al, with SiTe at 1.49 Å beneath it as cut"]}, "method": {"name": "r²SCAN+rVV10 on a slab", "program": "dft"}, "notes": ["The cut breaks 5.7 Al–Si (2.43 Å) and 5.7 Al–Te (2.74 Å) bonds per nm², for the two new faces together.", "The slab's two sides differ, so its energy and stress are their means, and any pair of numbers is in the order of the terminations.", "The slab is bare and stoichiometric. A learned potential (PET-OMat) chose its cut.", "The values leave out spin–orbit coupling.", "The remaining notes are on the crystal's structure and ground state.", "The gap in r²SCAN+rVV10 is typically 20 to 30% too narrow, by our tests.", "With spin–orbit coupling a gap in r²SCAN+rVV10 is usually too narrow, so it needn't be nearer the real one than the gap without."], "caution": "Some of these results are doubtful; see the notes after them.", "structure": {"cell": {"a": 5.941, "c": 11.883}, "sites": [["Al", "8d", 0.2047, 0.25, 0.125], ["Si", "4a", 0, 0, 0], ["Te", "4b", 0, 0, 0.5]], "relaxed_in": "r²SCAN+rVV10", "starting_structure": "a calculated one from the Alexandria database", "slab": {"atoms": 64, "thickness_A": 23.8, "surface_cell": {"a": 8.4, "b": 8.4, "gamma": 90.0}}}, "values": {"mean_surface_energy_J_per_m2": null, "ionisation_energy_eV": null, "electron_affinity_eV": null}, "ground_state": {"method": "r²SCAN+rVV10", "program": "dft", "energy_above_hull_meV_per_atom": 41, "magnetic_order": "none"}, "notes_on_the_results": {"notes": ["As cut, the slab has an electric field inside, from a polar cut or from charge that passes between its sides, and it wasn't relaxed. Another termination of this face needn't have one. Such a field tilts a slab's levels, and makes its energy depend on its thickness. So its figures are unreliable, and none is given as a value."], "on_the_method": {"known_error": "None applies, since it gives no value."}}, "run_times": {"this_property": ["The learned potential PET-OMat, first guess at the structure, which DFT may not use (8 atoms): 8 s on 4 vCPUs (AMD EPYC).", "The learned potential PET-OMat, screening and relaxations of candidate slabs, 3 runs (at most 128 atoms): from 46 s (1 face) to 5.5 min (13 faces) on 16 vCPUs, summing to 7.1 min.", "r²SCAN+rVV10 relaxation in a fixed cell, 2 runs (cell with vacuum): 11 s (24 atoms, 9 k-points, 4 steps) and 45 s (48 atoms, 6 k-points, 7 steps) on 16 vCPUs.", "r²SCAN+rVV10 relaxation in a fixed cell (40 atoms, 9 k-points, cell with vacuum, 6 steps): 94 s on 4 vCPUs (Intel Xeon 6975P-C).", "r²SCAN+rVV10 single point, 7 runs: from 6 s (8 atoms, 54 k-points) to 94 s (48 atoms, 15 k-points, cell with vacuum) on 4 vCPUs, summing to 4.2 min.", "r²SCAN+rVV10 single point, 3 runs: from 11 s (32 atoms, 12 k-points, cell with vacuum) to 59 s (32 atoms, 80 k-points, cell with vacuum) on 16 vCPUs (AMD EPYC), summing to 93 s.", "r²SCAN+rVV10 single point with band energies, 3 runs (cell with vacuum): from 49 s (40 atoms, 9 k-points, bands at 20 k-points) to 84 s (64 atoms, 15 k-points, bands at 18 k-points) on 16 vCPUs (AMD EPYC), summing to 3.0 min.", "r²SCAN+rVV10 single point with band energies (8 atoms, 75 k-points, bands at 1 k-point): 8 s on 4 vCPUs (AMD EPYC).", "HSE06 single point with band energies (8 atoms, 75 k-points, bands at 3 k-points): 14 s on 16 vCPUs (AMD EPYC).", "r²SCAN+rVV10 single point, 3 runs: from 11 s (24 atoms, 9 k-points, cell with vacuum) to 19 s (16 atoms, 45 k-points) on 4 vCPUs (AMD EPYC), summing to 47 s.", "r²SCAN+rVV10 single point, 7 runs: from 15 s (48 atoms, 6 k-points, cell with vacuum) to 95 s (64 atoms, 49 k-points, cell with vacuum) on 16 vCPUs (AMD EPYC), summing to 4.0 min.", "HSE06 single point, 3 runs (cell with vacuum): from 20 s (24 atoms, 4 k-points) to 2.1 min (48 atoms, 6 k-points) on 16 vCPUs, summing to 2.9 min.", "r²SCAN+rVV10 relaxation in a fixed cell, 3 runs (cell with vacuum): from 15 s (24 atoms, 9 k-points, 6 steps) to 70 s (64 atoms, 8 k-points, 9 steps) on 16 vCPUs (AMD EPYC), summing to 2.0 min.", "r²SCAN+rVV10 single point with band energies (8 atoms, 32 k-points, bands at 1 k-point): 6 s on 4 vCPUs (Intel Xeon).", "Together these used 6.3 vCPU-hours.", "These runs were for 5 cuts of its faces together."]}}